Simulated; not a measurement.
{"material": "amorphous SiO₂/largely crystalline HfO₂ with an oxide layer of 75% Gd and 25% Be", "family": "dipole layers between amorphous silica and largely crystalline hafnia", "design": {"dopant": "Be", "codopant": "Gd", "share": 75}, "added_cations_1e14_per_cm2": {"Be": 1.81, "Gd": 5.44}, "method": "Learned potentials made this structure. NEP89 quenched the two films, and PET-MAD relaxed them, and then, with every mass set to 25 u, melted the middle of the stack at 5000 K, held it at 3200 K for 4.5 ps, cooled it to 1400 K in 9 ps and then to 100 K, and relaxed it. r²SCAN in VASP at 420 eV (PAW, Γ point, dipole correction) then relaxed it for up to 12 steps, towards 0.12 eV/Å. Atoms tagged 0 stayed where the potentials put them, and those tagged 2 moved as one body. A threshold shift is the vacuum step of a blank, which is the same stack with a layer of HfO₂, less this stack's. The learned potential is poor for open 4f shells, so it melted Y in place of Gd, and only the DFT relaxation tells the two apart. There Gd is trivalent, with its 4f electrons held in the core, so their levels are left out of the gap. Our DFT code has no PAW file of Eu, Gd or Yb with 4f in the core, so VASP calculated these cells. The undoped ones are our DFT code's.", "check_against_measurements": "This method missed its check: for six elements, differences between mean shifts were 0.32 V off, where 0.25 was allowed and predicting no change gives 0.44. That supports a large change's direction, and not its size. The other quantities are unchecked. No measured shift was compared for Be. Measured with Gd alone, in other stacks: about −0.35 V from a cap of unknown dose, though +0.11 V without the gate's silicon overlayer (Caraveo-Frescas et al., Applied Physics Letters, 2012).", "limits": "There is no silicon channel, gate metal or fixed charge, and the layer was put at the interface by hand. The potentials have no explicit long-range electrostatics. PET-MAD's energies favour large dipoles more than r²SCAN's do, so it probably exaggerates differences between layers. The slab's free faces can set its gap. The melt's height is fixed by an assumed volume for each oxide, which the added thickness mostly repeats.", "note": "This is one small glass. Its step scatters from glass to glass by 0.6 to 1.2 V, depending on the layer, so only the mean of many is a prediction. A state's shares are of its weight inside VASP's PAW spheres, and another division would give other shares.", "zero_of_the_shifts": "The blank only adds HfO₂ to HfO₂, which should shift nothing, yet its vacuum step lies 0.26 ± 0.05 V from that of the stack with no layer, for an unknown cause. So the zero of these shifts is unsure by about that much, and those from the blank were mostly more negative than the measured ones.", "threshold_shift_of_all_cells_V": {"mean": -0.339, "standard_error": 0.062, "cells": 125, "mean_from_the_stack_with_no_layer": -0.072}, "r2SCAN": {"vacuum_step_hafnia_less_silica_eV": -0.744, "slab_gap_eV": 3.831, "highest_filled_state_shares": {"O": 0.9, "Si": 0.0, "Hf": 0.03, "Gd": 0.03, "Be": 0.05}, "lowest_empty_state_shares": {"O": 0.22, "Si": 0.0, "Hf": 0.77, "Gd": 0.01, "Be": 0.0}, "threshold_shift_V": -0.03, "largest_force_left_eV_per_angstrom": 0.252, "dopants": {"Be": {"effective_coordination_number": 3.42, "oxygen_bond_angstrom": 1.555, "share_of_its_oxygens_on_Si": 0.29, "share_of_its_oxygens_on_Hf": 0.71}, "Gd": {"effective_coordination_number": 5.15, "oxygen_bond_angstrom": 2.265, "share_of_its_oxygens_on_Si": 0.52, "share_of_its_oxygens_on_Hf": 0.59}}, "Si_O_Si_bridges": 41, "oxygens_on_one_Si": 14, "O_O_bonds": 0}, "structure_from_the_learned_potentials": {"cell_angstrom": [10.5, 10.5, 29.0], "elements": "O O O O O O Si O O O O Si O Si O O O O O O Si Si O O O Si O O Si Si O O Si O O O Si Si O O O Si O Si O Si O O O O O Si Si Si O O Si Si O Si O Si O Si O O O Si O O O Si O O O Hf O O O Hf Hf Hf O O O Hf Hf O O O O O O O O O O O Hf O O Hf O Hf O Hf O O Hf Hf O O Hf O O Hf Hf Hf O O O O O Hf Hf Hf O O O O O O Hf O O O Hf Hf O O Hf Hf O O Gd O O O O Gd O Gd O O O Be O O O Gd Gd Gd Be", "tags": "1000110101101101010001000110101111010011010010111001100011011011001000101211222212112122121222211111122121122121211221122221211112122112111222121111111111111111111", "positions_angstrom": [[0.438, 2.669, 11.25], [0.661, 9.747, 8.325], [6.392, 0.08, 6.06], [7.056, 6.276, 7.95], [8.776, 1.186, 11.998], [6.56, 4.518, 9.87], [3.548, 4.322, 8.572], [0.355, 0.974, 13.333], [1.014, 5.761, 5.702], [4.812, 8.886, 10.153], [7.306, 0.719, 15.384], [2.032, 4.522, 6.001], [4.813, 4.35, 11.935], [6.401, 9.235, 10.064], [0.21, 8.219, 6.207], [8.491, 2.036, 9.589], [8.786, 9.761, 7.05], [3.561, 5.359, 9.842], [6.623, 9.384, 8.474], [3.448, 2.837, 9.219], [7.683, 5.137, 8.881], [5.819, 1.343, 15.116], [4.848, 4.446, 7.602], [6.923, 8.059, 6.125], [3.56, 4.6, 5.349], [10.237, 6.374, 9.673], [2.334, 4.305, 12.069], [0.083, 6.417, 8.113], [0.703, 9.255, 9.893], [8.781, 2.547, 8.074], [7.21, 8.197, 10.949], [3.509, 6.59, 12.404], [3.474, 9.722, 10.389], [5.669, 8.857, 18.578], [0.452, 0.403, 5.947], [10.236, 4.789, 12.737], [10.4, 6.648, 6.503], [6.131, 1.59, 6.627], [0.699, 5.273, 10.367], [6.703, 0.242, 10.604], [1.228, 3.154, 5.552], [0.73, 4.237, 11.641], [7.602, 1.926, 7.187], [0.953, 1.858, 6.513], [10.304, 7.92, 10.21], [5.069, 4.354, 5.996], [8.721, 5.867, 9.92], [3.091, 9.253, 14.132], [6.672, 2.589, 11.543], [2.431, 1.623, 7.122], [10.278, 2.245, 7.567], [10.397, 1.236, 11.808], [7.639, 1.5, 10.881], [3.51, 1.493, 8.315], [5.62, 2.829, 5.676], [5.017, 1.381, 7.781], [3.749, 0.054, 13.427], [6.379, 4.163, 11.469], [8.871, 6.285, 6.017], [3.536, 5.268, 11.47], [0.276, 0.032, 10.792], [7.275, 6.494, 6.358], [7.274, 5.048, 12.431], [9.106, 7.729, 15.918], [2.263, 4.556, 7.613], [8.531, 4.134, 7.942], [3.688, 10.477, 11.81], [10.399, 9.663, 6.879], [6.222, 5.468, 5.603], [3.064, 0.186, 9.124], [2.146, 7.256, 15.523], [7.186, 9.444, 6.939], [5.248, 0.129, 14.126], [4.062, 10.274, 23.639], [6.258, 3.219, 18.315], [9.446, 0.13, 19.187], [9.299, 2.627, 21.637], [7.559, 7.834, 23.593], [7.564, 10.276, 23.641], [5.81, 3.875, 23.221], [5.81, 4.915, 19.465], [7.561, 1.216, 22.116], [2.407, 1.357, 17.928], [7.52, 7.777, 16.345], [4.06, 2.581, 23.588], [1.391, 2.879, 16.694], [4.065, 6.461, 22.115], [9.312, 0.097, 21.827], [4.413, 5.495, 15.05], [4.059, 5.024, 23.647], [0.534, 1.006, 20.071], [2.305, 2.621, 21.636], [0.565, 5.021, 23.651], [9.307, 7.875, 21.636], [5.814, 0.098, 21.824], [3.39, 3.22, 16.57], [8.634, 8.643, 19.038], [8.797, 1.371, 17.838], [4.288, 2.223, 18.14], [7.35, 6.593, 20.005], [4.023, 3.912, 19.377], [5.814, 9.126, 23.213], [5.807, 2.624, 21.633], [3.815, 7.317, 14.275], [7.56, 5.026, 23.651], [9.292, 6.597, 19.056], [7.638, 4.7, 15.943], [0.555, 2.579, 23.592], [9.309, 3.876, 23.226], [6.899, 8.876, 20.038], [5.813, 5.345, 21.831], [4.01, 1.009, 19.862], [7.562, 6.464, 22.121], [4.239, 6.375, 19.976], [1.104, 0.91, 15.738], [2.315, 9.123, 23.214], [0.565, 6.458, 22.118], [8.141, 3.32, 17.436], [2.968, 9.056, 18.2], [2.321, 7.87, 21.629], [7.554, 2.582, 23.594], [4.069, 7.832, 23.587], [9.313, 5.348, 21.839], [2.189, 4.952, 19.508], [4.061, 1.212, 22.114], [2.216, 0.078, 19.384], [0.543, 6.224, 19.959], [5.161, 1.01, 16.637], [7.542, 0.25, 20.064], [0.57, 7.829, 23.585], [3.031, 1.419, 13.841], [2.313, 5.343, 21.828], [9.312, 9.127, 23.219], [1.183, 3.653, 18.605], [9.857, 6.966, 17.149], [0.563, 10.27, 23.644], [6.213, 6.099, 15.778], [4.109, 7.443, 18.188], [8.628, 4.728, 18.666], [2.31, 0.095, 21.825], [0.56, 1.211, 22.118], [2.311, 3.874, 23.221], [2.555, 6.164, 17.926], [5.814, 7.873, 21.629], [9.943, 4.764, 14.827], [9.644, 2.92, 16.03], [4.733, 7.859, 16.246], [1.42, 3.144, 14.581], [2.171, 8.766, 10.389], [3.598, 3.59, 14.276], [5.599, 2.796, 14.6], [6.159, 9.462, 16.503], [9.108, 6.899, 14.516], [5.65, 5.945, 17.786], [9.777, 9.198, 15.702], [1.852, 6.103, 16.521], [0.531, 9.749, 18.279], [1.016, 4.91, 16.25], [6.006, 7.306, 14.051], [7.701, 7.055, 12.651], [1.527, 9.319, 16.37], [9.47, 0.862, 15.178], [1.511, 1.601, 14.258]]}, "structure_after_r2SCAN": {"cell_angstrom": [10.5, 10.5, 29.0], "elements": "O O O O O O Si O O O O Si O Si O O O O O O Si Si O O O Si O O Si Si O O Si O O O Si Si O O O Si O Si O Si O O O O O Si Si Si O O Si Si O Si O Si O Si O O O Si O O O Si O O O Hf O O O Hf Hf Hf O O O Hf Hf O O O O O O O O O O O Hf O O Hf O Hf O Hf O O Hf Hf O O Hf O O Hf Hf Hf O O O O O Hf Hf Hf O O O O O O Hf O O O Hf Hf O O Hf Hf O O Gd O O O O Gd O Gd O O O Be O O O Gd Gd Gd Be", "tags": "1000110101101101010001000110101111010011010010111001100011011011001000101211222212112122121222211111122121122121211221122221211112122112111222121111111111111111111", "positions_angstrom": [[0.495, 2.679, 11.209], [0.661, 9.747, 8.325], [6.392, 0.08, 6.06], [7.056, 6.276, 7.95], [8.834, 1.24, 12.006], [6.574, 4.494, 9.862], [3.548, 4.322, 8.572], [0.498, 0.904, 13.222], [1.014, 5.761, 5.702], [4.824, 8.845, 10.113], [7.438, 0.959, 15.164], [2.032, 4.522, 6.001], [4.762, 4.288, 11.829], [6.42, 9.181, 10.052], [0.21, 8.219, 6.207], [8.505, 2.013, 9.583], [8.786, 9.761, 7.05], [3.566, 5.411, 9.777], [6.623, 9.384, 8.474], [3.448, 2.837, 9.219], [7.683, 5.137, 8.881], [5.924, 1.518, 14.949], [4.848, 4.446, 7.602], [6.923, 8.059, 6.125], [3.56, 4.6, 5.349], [10.249, 6.364, 9.66], [2.314, 4.433, 12.026], [0.083, 6.417, 8.113], [0.714, 9.245, 9.885], [8.781, 2.547, 8.074], [7.233, 8.082, 10.838], [3.642, 6.659, 12.268], [3.504, 9.706, 10.354], [5.855, 8.964, 18.284], [0.452, 0.403, 5.947], [10.17, 4.859, 12.58], [10.4, 6.648, 6.503], [6.131, 1.59, 6.627], [0.724, 5.237, 10.259], [6.8, 0.148, 10.649], [1.228, 3.154, 5.552], [0.734, 4.258, 11.571], [7.602, 1.926, 7.187], [0.953, 1.858, 6.513], [10.326, 7.899, 10.223], [5.069, 4.354, 5.996], [8.729, 5.86, 9.937], [3.268, 9.342, 14.049], [6.639, 2.517, 11.488], [2.431, 1.623, 7.122], [10.278, 2.245, 7.567], [10.453, 1.242, 11.754], [7.671, 1.46, 10.882], [3.51, 1.493, 8.315], [5.62, 2.829, 5.676], [5.017, 1.381, 7.781], [3.881, 0.149, 13.328], [6.343, 4.092, 11.448], [8.871, 6.285, 6.017], [3.559, 5.315, 11.394], [0.237, 0.03, 10.727], [7.275, 6.494, 6.358], [7.204, 4.966, 12.443], [9.236, 7.782, 15.758], [2.263, 4.556, 7.613], [8.531, 4.134, 7.942], [3.787, 10.508, 11.724], [10.399, 9.663, 6.879], [6.222, 5.468, 5.603], [3.064, 0.186, 9.124], [2.324, 7.306, 15.27], [7.186, 9.444, 6.939], [5.391, 0.247, 13.991], [4.221, 10.4, 23.356], [6.396, 3.314, 18.155], [9.61, 0.186, 18.976], [9.457, 2.754, 21.354], [7.717, 7.96, 23.31], [7.723, 10.403, 23.359], [5.968, 4.001, 22.938], [5.938, 5.017, 19.243], [7.72, 1.343, 21.833], [2.546, 1.48, 17.781], [7.666, 7.753, 16.22], [4.218, 2.707, 23.306], [1.529, 2.935, 16.558], [4.223, 6.587, 21.832], [9.47, 0.223, 21.545], [4.563, 5.604, 14.893], [4.218, 5.15, 23.364], [0.688, 1.113, 19.807], [2.463, 2.747, 21.353], [0.723, 5.147, 23.368], [9.465, 8.001, 21.353], [5.972, 0.224, 21.541], [3.523, 3.277, 16.387], [8.787, 8.724, 18.765], [8.94, 1.384, 17.603], [4.435, 2.321, 17.952], [7.501, 6.716, 19.748], [4.158, 4.035, 19.139], [5.973, 9.252, 22.931], [5.966, 2.751, 21.35], [4.013, 7.41, 14.103], [7.718, 5.152, 23.368], [9.441, 6.69, 18.835], [7.789, 4.716, 15.788], [0.713, 2.705, 23.309], [9.467, 4.002, 22.943], [7.055, 8.97, 19.756], [5.972, 5.472, 21.548], [4.182, 1.09, 19.638], [7.72, 6.59, 21.838], [4.397, 6.502, 19.73], [1.278, 0.96, 15.624], [2.474, 9.249, 22.931], [0.724, 6.584, 21.836], [8.274, 3.393, 17.296], [3.162, 9.172, 17.98], [2.479, 7.996, 21.346], [7.713, 2.709, 23.311], [4.227, 7.958, 23.304], [9.471, 5.475, 21.556], [2.354, 5.097, 19.26], [4.22, 1.338, 21.831], [2.374, 0.157, 19.181], [0.703, 6.357, 19.706], [5.318, 1.138, 16.472], [7.712, 0.33, 19.812], [0.728, 7.955, 23.303], [3.144, 1.504, 13.714], [2.472, 5.469, 21.546], [9.471, 9.254, 22.936], [1.313, 3.808, 18.395], [10.053, 6.978, 16.924], [0.721, 10.396, 23.362], [6.37, 6.125, 15.582], [4.298, 7.568, 17.95], [8.767, 4.832, 18.47], [2.468, 0.221, 21.542], [0.719, 1.337, 21.836], [2.469, 4.001, 22.938], [2.741, 6.29, 17.692], [5.973, 8.0, 21.346], [10.092, 4.84, 14.734], [9.863, 3.042, 16.024], [4.884, 7.951, 16.022], [1.404, 3.135, 14.384], [2.181, 8.774, 10.398], [3.606, 3.728, 14.138], [5.652, 2.946, 14.396], [6.36, 9.538, 16.167], [9.293, 6.993, 14.341], [5.789, 6.024, 17.563], [9.832, 9.286, 15.592], [2.124, 6.159, 16.271], [0.715, 9.757, 18.144], [1.35, 4.956, 15.959], [6.229, 7.368, 13.898], [7.981, 6.916, 12.448], [1.676, 9.337, 16.179], [9.611, 0.975, 15.087], [1.624, 1.612, 14.123]]}, "run_times": ["melt and quench of 2 cells with the learned potential PET-MAD, 64 runs (163 atoms): 2,070 to 7,181 s each on 4 vCPUs (AMD EPYC, Intel Xeon).", "r²SCAN relaxation in VASP, 127 runs (163 atoms): 736 to 7,932 s each on 16 vCPUs (AMD EPYC, Intel Xeon).", "HSE06 single point in VASP, 4 runs (163 atoms): 1,262 to 3,246 s each on 16 vCPUs (AMD EPYC)."]}